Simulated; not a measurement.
{"formula": "Li6AuSn", "space_group": "R-3m", "property": "plasma frequency and Fermi velocity", "method": {"name": "r²SCAN", "program": "The DFT code and BoltzTraP2 26.3.1", "known_error": "In our tests on 28 metals, its plasma frequencies missed the measured ones by 13% in the median and were mostly too high, most of all in the magnets Fe and FeSn, at 1.7 and 2.6 times the measured."}, "notes": ["BoltzTraP2 interpolated the bands from 396 irreducible k-points. The sums over the Fermi surface are at 300 K, without spin–orbit coupling. The plasma frequency is Drude's, unscreened. All electrons are taken to have one mean free path λ, which isn't calculated. Correlations that make electrons heavier are left out."], "structure": {"cell": {"a": 4.577, "c": 22.016}, "sites": [["Li", "6c", 0, 0, 0.1209], ["Li", "6c", 0, 0, 0.2417], ["Li", "6c", 0, 0, 0.3712], ["Au", "3a", 0, 0, 0], ["Sn", "3b", 0, 0, 0.5]], "relaxed_in": "r²SCAN", "starting_structure": "a calculated one from the Alexandria database"}, "values": {"plasma_frequency_eV": 4.32, "rms_fermi_velocity_1e5_m_per_s": 6.8, "resistivity_times_mean_free_path_1e-16_ohm_m2": 19.3, "lowest_plasma_frequency_eV": 2.91, "highest_plasma_frequency_eV": 4.87, "resistivity_times_mean_free_path_along_best_axis_1e-16_ohm_m2": 15.6, "resistivity_times_mean_free_path_along_worst_axis_1e-16_ohm_m2": 36.8}, "ground_state": {"method": "r²SCAN", "program": "dft", "energy_above_hull_meV_per_atom": 12, "magnetic_order": "none"}, "notes_on_the_results": {"notes": ["The plasma frequency is 4.87 eV in the ab plane and 2.91 along c, with a root mean square of 4.32. On their own k-mesh, these sums have 0.26 states per eV and atom at the Fermi level.", "The resistivity times λ is 15.6 × 10⁻¹⁶ Ω m² in the ab plane and 36.8 along c, with a harmonic mean of 19.3."]}, "run_times": {"this_property": ["r²SCAN single point with band energies (8 atoms, 392 k-points, bands at 58 k-points): 11 s on 4 vCPUs (Intel Xeon).", "r²SCAN single point with band energies, 4 runs (8 atoms, 392 k-points): from 6 s (bands at 320 k-points) to 12 s (bands at 396 k-points) on 16 vCPUs (Intel Xeon), summing to 37 s.", "BoltzTraP2, band interpolation and Boltzmann transport, 3 runs (8 atoms): from 7 s (4 bands, 58 irreducible k-points) to 10 s (4 bands, 396 irreducible k-points) on 4 vCPUs (AMD EPYC), summing to 26 s.", "Together these used 12 vCPU-minutes."]}}